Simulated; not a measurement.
{"formula": "SrIn2O4", "space_group": "Pnma", "property": "point defect", "of": {"defect": "In on Sr's site"}, "method": {"name": "r²SCAN supercell at one k-point, searched from several starting structures in PBEsol, relaxed in VASP, given its energies by single points in our DFT code, corrected for its size, and set against HSE06's band edges, with VASP's changes of energy in a larger supercell of 168 atoms", "program": "VASP 6.6.1 for the supercells' structures, with our DFT code for their energies, our DFT code for the band edges and the permittivity, and pydefect 0.10.1 for the correction", "known_error": "This sort of defect wasn't checked systematically, but donors' levels deeper than 0.1 eV were 0.4 eV from measured ones on average, and anion vacancies' 0.6 eV; formation energies were 0.5 eV off for Schottky and Frenkel pairs, nearly all in halides, and a like calculation of neutral oxygen vacancies was 0.8 eV off; those tests had no larger supercell. All those tests but the oxygen vacancies' had VASP's energies for the supercells, and not our DFT code's. The cells weren't relaxed again in our DFT code, which would usually change the energies only slightly."}, "notes": ["Charges from +1 to −1 were calculated, in a supercell of 84 atoms whose images lie 9.8 Å apart. There, at one mean-value k-point, away from Γ, VASP relaxed 20 defect structures with PBEsol, and then, with r²SCAN, the best at each charge that the defect held. A relaxation stops, often at its first step in the second functional, once it is predicted to gain under 4 meV more in the first or 8 meV in the second, and that gain is counted. One that runs out of steps may have up to 50 meV left. The size correction (after Kumagai and Oba) uses a static permittivity of 12.5 to 14.5 by axis.", "The remaining notes are on the crystal's structure and ground state.", "The gap in r²SCAN is typically 20 to 30% too narrow, by our tests."], "caution": "Some of these results are doubtful; see the notes after them.", "values": {"host_band_gap_eV": 3.46, "stable_charges": [1, 0], "further_charges_may_be_stable": true, "transition_levels": [{"charges": "+1/0", "above_valence_band_eV": null, "below_conduction_band_eV": null}], "formation_energy_with_fermi_level_at_valence_band_top_eV": {"+1": -1.64, "0": null, "-1": 4.67}, "formation_energy_with_fermi_level_in_mid_gap_eV": 0.09, "growth_for_these_energies": {"favours_the_defect": "most", "chemical_potentials_from_elements_at_0_K_eV": {"In": 0.0, "Sr": -3.36}, "in_equilibrium_with": ["elemental In", "solid In₂O₃ from the Materials Project"]}, "opposite_growth": {"chemical_potentials_from_elements_at_0_K_eV": {"In": -3.22, "Sr": -4.85}, "in_equilibrium_with": ["O₂ gas at 1000 K and 1 bar", "solid SrO from the Materials Project"], "adds_to_formation_energy_eV": 1.73}, "unpaired_electrons": {"+1": 0, "0": 1}}, "structure": {"cell": {"a": 9.85, "b": 3.276, "c": 11.531}, "sites": [["Sr", "4c", 0.2442, 0.25, 0.1526], ["In", "4c", 0.0695, 0.25, 0.3887], ["In", "4c", 0.0812, 0.25, 0.8939], ["O", "4c", 0.0805, 0.25, 0.5745], ["O", "4c", 0.2933, 0.25, 0.8334], ["O", "4c", 0.3792, 0.25, 0.5211], ["O", "4c", 0.4773, 0.25, 0.2828]], "relaxed_in": "r²SCAN", "starting_structure": "a measured one from the Crystallography Open Database"}, "ground_state": {"method": "r²SCAN", "program": "our DFT code", "energy_above_hull_meV_per_atom": 0, "magnetic_order": "none"}, "notes_on_the_results": {"notes": ["Aligned by the mean electrostatic potential, HSE06's valence-band top lies 0.72 eV below r²SCAN's, and its conduction-band bottom 0.15 eV above r²SCAN's, whose gap is 2.60 eV with the supercell's settings. Unless it is said below, a deep level stays put while those edges move, so its depth changes by that edge's shift.", "The formation energies and levels are from single points in our DFT code with r²SCAN, at the same k-point, on the structures that VASP relaxed: the perfect cell's and the defect's at charges of +1, 0 and −1, and also as the trapped electron distorts it. The elements' energies are our DFT code's too, as the chemical potentials are. The structures, the spins, the orbitals that decide which states count, the changes in the larger supercell and the relaxation that follows a capture are VASP's. So are r²SCAN's own gap and band edges above.", "With r²SCAN, VASP also relaxed the states that are stable or nearly so in a larger supercell, of 168 atoms whose images lie 13.9 Å apart, and corrected them likewise. That changed their energies by −0.01 eV at +1, −0.02 eV at 0 with the electron trapped and 0.00 eV at −1. The results include those changes, while the structures, the relaxation that follows a capture and any other state's energy are the first cell's. Counting from the valence-band top, the first cell alone gave (+1/0) at 2.73 eV. Not all of that is settled.", "It isn't known whether the defect can turn negative.", "At a charge of +1, it has 8 O at 2.35 to 2.70 Å, where Sr had 8 O at 2.54 to 2.74 Å. At a charge of 0 the defect has the localised electron. 40% of its orbital is on one In, with 6% on one O nearby. The In's 7 bonds to O, of 2.35 to 2.59 Å, change by between −0.05 and +0.47 Å. The In moves 0.29 Å relative to those neighbours.", "The following capture's numbers are only for information, and aren't settled, since the energy of one of its two charges isn't. At a charge of 0 the defect can capture a hole from the valence-band top, which frees 2.72 eV. The atoms then move, by 3.9 amu^½ Å in mass-weighted distance, and give 0.88 eV to phonons, so the emission peaks at 1.85 eV. Of that relaxation, 0.31 eV is the correction for the cell's size, mostly for the ions' polarisation beyond it. The motion and its forces are only those within the cell. By the forces that set off that motion, the phonons' mean energy is 49 meV, and so the Huang–Rhys factor is 18. That makes the band 0.49 eV wide at half its height in the cold, and 0.57 eV at 300 K. The two states' parabolas cross 0.98 eV up, which is the classical barrier to capture without light. Any error in HSE06's gap passes into these energies.", "At a charge of 0 the electron is loosely trapped. In our tests such ones came out up to 1.1 eV deeper than in HSE06, so that charge's energy and levels aren't settled.", "These numbers aren't settled, and are only for information. With the Fermi level at the valence-band top, the formation energy came out at 1.08 eV at a charge of 0. A localised carrier's energy is from an orbital of the distorted cell without it, and moves with its band edge from r²SCAN to HSE06. Counted from the valence-band top, the runs put the level (+1/0) at 2.73 eV.", "O₂ is taken as no richer than at 1000 K and 1 bar, and all else is at 0 K. With the Fermi level less than 1.64 eV above the valence-band top its energy is below zero, so it would form until it had pushed the Fermi level back.", "Only the nearest neighbours are listed, so longer bonds may be left out. HSE06 often makes so wide a gap too narrow, by a few tenths of an eV or, in the widest, by over 2 eV, so levels may lie further from one edge or both than is given, and one just inside the true gap may be missed. The edges' error also passes into the formation energies of charged states, and of those with a shallow or localised carrier."]}, "run_times": {"this_property": ["Our DFT code, r²SCAN single point, 6 runs: from 14 s (28 atoms, 24 k-points) to 1.7 min (84 atoms, 1 k-point, spin-polarised) on 4 vCPUs (Intel Xeon), summing to 4.6 min.", "Our DFT code, HSE06 single point with band energies (28 atoms, 24 k-points, bands at 7 k-points): 2.5 min on 16 vCPUs (AMD EPYC).", "Our DFT code, r²SCAN single point with band energies, 2 runs (28 atoms, 81 k-points): 41 s (bands at 4 k-points) and 66 s (bands at 13 k-points) on 4 vCPUs (Intel Xeon).", "Our DFT code, r²SCAN DFPT Γ-point phonons, permittivity and Born charges with their ground state (28 atoms, 48 k-points, further k-points of its own for the field's response): 22 min on 4 vCPUs (Intel Xeon Platinum 8259CL).", "pydefect, finite-size charge corrections, 29 runs: 2 to 4 s each on 4 vCPUs, summing to 79 s.", "Its runs, timed or not, include those on the perfect crystal, and any on an element, but not those behind its hull of competing phases."]}}